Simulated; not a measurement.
{"formula": "SrAg4In", "space_group": "F-43m", "property": "relaxed structure and formation energy", "method": {"name": "r²SCAN", "program": "dft", "known_error": "On alloys and other crystals with few anions or none in our tests, it missed measured formation enthalpies by 0.05 eV per atom and volumes by 1.5% on average. Its competing phases and elements may have used any of our builds. Put on one zero, their energies agreed within 0.13 meV per atom in nine of ten, but about one magnetic run in fifty ended in another state."}, "notes": ["A learned potential took the relaxation's first steps, and DFT finished it. No distortion of lower symmetry was looked for, except any that an order of spins or orbitals brings, so the crystal may be unstable against one.", "The hull is built from a list of measured and predicted phases of these elements, in the same method. Most of those were relaxed by a learned potential and then loosely by DFT, which in a few left the potential's cell as it was.", "In our tests the cohesive energies of 22 transition metals missed by 0.4 eV per atom on average, and a compound carries its elements' errors in proportion.", "The states at the Fermi level are averaged over about 0.1 eV.", "The formation energy is relative to fcc Sr (ferromagnetic in r²SCAN, unlike the real metal; the moments lower that metal by about 8 meV per Sr atom), fcc Ag and tetragonal In.", "Our list of phases has no other structure of this formula, so none was compared."], "structure": {"cell": {"a": 8.012}, "sites": [["Sr", "4a", 0, 0, 0], ["Ag", "16e", 0.6244, 0.6244, 0.6244], ["In", "4c", 0.25, 0.25, 0.25]], "relaxed_in": "r²SCAN", "before_relaxation": {"source": "a calculated one from the Alexandria database", "space_group": "F-43m", "cell": {"a": 8.105}, "sites": [["Sr", "4a", 0, 0, 0], ["Ag", "16e", 0.6244, 0.6244, 0.6244], ["In", "4c", 0.25, 0.25, 0.25]]}}, "values": {"formation_energy_eV_per_atom": -0.221, "energy_above_hull_meV_per_atom": 25, "cohesive_energy_eV_per_atom": 2.83, "band_gap_eV": 0.0, "states_at_fermi_level_per_eV_per_atom": 0.42, "unenhanced_sommerfeld_coefficient_mJ_per_K2_per_mol_of_atoms": 0.99, "density_g_per_cm3": 8.19, "volume_Å3_per_atom": 21.43, "magnetic_order": "none", "dimensions_of_bonding": 3, "is_polar": false, "nearest_neighbours_Å": {"Ag–Ag": 2.82, "Ag–In": 3.32, "Sr–Ag": 3.32}, "neighbours": {"Sr": "12 Ag at 3.32 Å and 4 In at 3.47 Å", "Ag": "6 Ag (3 at 2.82 and 3 at 2.85 Å), 3 In at 3.32 Å and 3 Sr at 3.32 Å [icosahedron]", "In": "12 Ag at 3.32 Å and 4 Sr at 3.47 Å"}, "lowest_mixture_of_other_formulas": [{"formula": "SrAg5", "space_group": "P6/mmm", "share_of_atoms": 0.5, "formation_energy_eV_per_atom": -0.181, "structure_is_from": "the Materials Project"}, {"formula": "SrIn2", "space_group": "P6_3/mmc", "share_of_atoms": 0.25, "formation_energy_eV_per_atom": -0.621, "structure_is_from": "the Materials Project"}, {"formula": "Ag", "share_of_atoms": 0.25}], "energy_above_that_mixture_meV_per_atom": 25}, "notes_on_the_results": {"notes": ["The relaxed crystal is itself among the listed phases, one from Alexandria.", "No lower state came from starting with parallel or opposed spins."]}, "run_times": {"relaxation_and_ground_state": ["The learned potential PET-MAD, first guess at the structure, which DFT may not use (6 atoms): 11 s on 4 vCPUs (AMD EPYC).", "r²SCAN single point, 9 runs: from 5 s (6 atoms, 7×7×7 k-mesh, light settings) to 32 s (12 atoms, 216 k-points, spin-polarised, light settings) on 4 vCPUs (AMD EPYC), summing to 87 s.", "r²SCAN single point (12 atoms, 256 k-points, spin-polarised, light settings): 11 s on 16 vCPUs (AMD EPYC).", "r²SCAN relaxation (6 atoms, 7×7×7 k-mesh, 4 steps): 11 s on 4 vCPUs (AMD EPYC).", "r²SCAN single point with band energies (6 atoms, 7×7×7 k-mesh, bands at 72 k-points): 11 s on 4 vCPUs (AMD EPYC).", "Together these used 11 vCPU-minutes."]}}